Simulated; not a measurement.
{"fragment": "SiHCH3", "formula": "SiCH4", "face": "Ir(111)", "about": "Part of a network of reactions for the thermal atomic layer deposition of Ir on itself. The slab was cut from the crystal at rev-vdW-DF2's lattice (a = 3.859 Å), and is 11.1 Å thick, with its lowest 67% of atoms held. In rev-vdW-DF2's tests of this slab with Cl, CO and an adatom, a finer k-mesh than the energies' moved an energy of adsorption by up to 0.02 eV (1.0%), a wider cell (where the site was the same) by 0.05 eV (2.3%), and more held layers by 0.06 eV (2.9%), where the percentages are of those energies' mean size.", "method": "Plane-wave PAW DFT. rev-vdW-DF2 made the structures and vibrations, from starts that learned potentials proposed, and r²SCAN+rVV10, optB88-vdW and RPBE are single points on those structures. optB88-vdW is close kin to rev-vdW-DF2, so their agreement shows little, and RPBE has no dispersion, so it binds large fragments too weakly. A star marks what is adsorbed. Each fragment is alone in its cell on a clean face, where a film that grows is crowded and rough. Energies are electronic, with no zero-point energy unless they say so. The slab is Ir96, with its lowest 64 atoms held, in a cell of 1.03 nm² by 30 Å, with a dipole correction. Its k-mesh is 2×2 shifted for structures and 3×3 shifted for energies, which are extrapolated from a Gaussian smearing of 0.2 eV. Each energy had a search for lower electronic states. rev-vdW-DF2's also tested for a magnet, and the other methods have spin only where it found one. Free molecules and solids were relaxed in rev-vdW-DF2 too, in cells and meshes of their own, and each method has one cutoff for them and the slab. Atoms count as bonded within 1.22 times the sum of their covalent radii plus 0.1 Å, and hollows of different stacking aren't told apart. Wavenumbers are with the slab held still, so by the reduced mass the stretch of a bond to one of its atoms is too low, by up to about half where that atom is much the lighter.", "search": "The learned potential PET-MAD relaxed 40 starts, which were made by docking it at random sites. Another learned potential relaxed 96 more starts. DFT relaxed 3 of the proposed structures.", "known_errors": ["Against 9 binding energies of H, O and small molecules on Ru, Rh and Ir, derived from measurements, the mean absolute error was 0.33 eV (29% of the mean size) in rev-vdW-DF2, 0.49 (43%) in r²SCAN+rVV10, 0.33 (29%) in optB88-vdW and 0.29 (25%) in RPBE. In rev-vdW-DF2, all of them were too strong. RPBE's error is mostly that of NH₃ and two alkanes, which it binds too weakly or not at all. In rev-vdW-DF2, 7 differences between them of over 0.2 eV (0.61 on average) were 25% off, and 100% had the right sign. So rev-vdW-DF2 missed our pass mark (0.2 eV and 25%, with differences under 50% off and 85% right in sign). Trends between faces are barely tested. No measured case had a halogen, a precursor or a large ligand, or was on Mo or a compound.", "A random 75 early fragments were searched again, about three times as hard and from another seed. In rev-vdW-DF2 that found a state over 0.1 eV lower (3% of a mean formation energy) in 6 of them, by at most 0.8 eV. The larger ones among them had had about 50 to 65 starts on PET-MAD, where later ones have 112."], "first_starts_that_became_something_else_on_PET-MAD": {"SiCH3* + H*": 40}, "outcome": "No minimum was found in which it stays whole. In rev-vdW-DF2 the lowest of its starts relaxed to SiCH3* + H*.", "run_times": ["a search for a fragment's poses with the learned potential PET-MAD (102 atoms): 241 s on 16 vCPUs (Intel Xeon).", "relaxations with a learned potential, and not DFT (102 atoms): 18 s on one shared H100.", "rev-vdW-DF2 relaxation of a slab, 4 runs (96 to 102 atoms): 58 to 576 s each on 16 vCPUs (AMD EPYC, Intel Xeon).", "rev-vdW-DF2 single point on a slab, with a search for lower electronic states, 2 runs (96 atoms): 37 to 456 s each on 16 vCPUs (AMD EPYC).", "r²SCAN+rVV10 single point on a slab, with a search for lower electronic states (96 atoms): 276 s on 16 vCPUs (AMD EPYC).", "optB88-vdW single point on a slab, with a search for lower electronic states (96 atoms): 70 s on 16 vCPUs (AMD EPYC).", "RPBE single point on a slab, with a search for lower electronic states (96 atoms): 52 s on 16 vCPUs (AMD EPYC)."]}